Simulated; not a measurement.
{"formula": "CoPO4", "space_group": "P2_1", "property": "effective masses", "method": {"name": "r²SCAN+U without spin–orbit coupling or phonons, as the bare bands' conductivity masses, averaged over each edge's carriers at 300 K", "program": "The DFT code and BoltzTraP2 26.3.1"}, "notes": ["A carrier's mass is the harmonic mean over directions.", "The distance to the next band is the least at one k-point, among the states within 0.1 eV of the edge.", "The moments are held in their order, which a real crystal may have lost at 300 K. Another order, even of nearly the same energy, can halve or double a heavy mass.", "Values are capped at 50 mₑ. A heavier mass is only rough, and the interpolation's noise can make it far too light.", "These masses can depend strongly on the U, and with the same U two codes differed by a quarter in one of our tests. Real carriers in such a crystal may hop as small polarons, which are left out.", "The remaining notes are on the crystal's structure and ground state.", "In our tests on oxides, the gap in r²SCAN with a U missed measured ones by 0.5 eV on average, and was about as often too wide as too narrow.", "r²SCAN+U can choose the wrong magnetic order, or give one to a crystal that really has none."], "caution": "Some of these results are doubtful; see the notes after them.", "structure": {"cell": {"a": 4.868, "b": 8.337, "c": 5.177, "beta": 119.09}, "sites": [["Co", "2a", 0.033, 0, 0.3079], ["P", "2a", 0.2954, 0.633, 0.3309], ["O", "2a", 0.0947, 0.5258, 0.4165], ["O", "2a", 0.1587, 0.8022, 0.2558], ["O", "2a", 0.2962, 0.5572, 1.061], ["O", "2a", 0.3657, 0.1431, 0.4138]], "relaxed_in": "r²SCAN+U (U = 2.3 eV on Co)", "starting_structure": "a calculated one from the Open Quantum Materials Database"}, "values": {"electron_mass_mₑ": 14, "electron_masses_by_direction_mₑ": {"along b": 8.7, "along [101]": 12, "at 4° from [10−1]": "over 50"}, "electron_density_of_states_mass_mₑ": 11, "effective_density_of_conduction_states_at_300_K_per_cm3": 9.2e+20, "distance_to_the_next_conduction_band_of_its_spin_eV": 0.0, "hole_mass_mₑ": 7.2, "hole_masses_by_direction_mₑ": {"along b": 3.8, "at 2° from [101]": 7.9, "at 2° from [10−1]": 42}, "hole_density_of_states_mass_mₑ": 11, "effective_density_of_valence_states_at_300_K_per_cm3": 9.6e+20, "distance_to_the_next_valence_band_of_its_spin_eV": 0.0}, "ground_state": {"method": "r²SCAN+U", "program": "dft", "energy_above_hull_meV_per_atom": 76, "magnetic_order": "antiferromagnetic"}, "notes_on_the_results": {"notes": ["Electrons: 8.74 mₑ along b, 12.0 along [101] and 94 at 4° from [10−1], with a harmonic mean of 14.4. Their density-of-states mass, with all bands and valleys, is 11.0 mₑ. At the edge's own wavevector, the next band of its spin lies 0.14 eV higher. Among the states within 0.1 eV of the edge, that vertical distance falls to zero.", "The gap of these bands, 1.58 eV, is well under HSE06's, 3.00, but HSE06 can overstate the gaps of such compounds, so either may be the nearer.", "The magnetic cell is twice as large as the crystal's primitive cell. That folds the bands, so the next band can be the same one, brought from another wavevector.", "A check of the slopes at some points suggests that the interpolation makes the holes about 7% too light.", "The remaining notes are on the crystal's structure and ground state.", "The crystal's relaxation moved far from the starting structure.", "Another structure of this formula, one from the Materials Project in space group Cmcm, lies 61 meV per atom below the crystal.", "Another structure of this formula, one from the Materials Project in space group Pnma, lies 54 meV per atom below the crystal."], "on_the_method": {"known_error": "We have no test on magnets or on bands as narrow as its electrons' and holes', whose masses depend strongly on the functional and the U, and whose real carriers often hop as small polarons."}}, "run_times": {"this_property": ["r²SCAN+U single point with band energies, 6 runs (24 atoms, 128 k-points, spin-polarised): from 21 s (bands at 1 k-point) to 2.7 min (bands at 320 k-points) on 16 vCPUs, summing to 11 min.", "BoltzTraP2, band interpolation and Boltzmann transport (24 atoms, 16 bands, 487 irreducible k-points): 7 s on 4 vCPUs (Intel Xeon).", "Together these used 2.9 vCPU-hours."]}}